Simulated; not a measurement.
{"formula": "C5H4O3", "space_group": "P2_12_12_1", "property": "orbital make-up of the electronic states", "method": {"name": "r²SCAN+rVV10, with Löwdin's projections of the states", "program": "our DFT code", "known_error": "In our tests on 61 crystals, our DFT code and VASP agreed within 0.05 eV on a centre and 1 point on a share nine times in ten, but another choice of orbitals often changes a share by 10 to 60% of itself, and typically moves a centre by 0.1 eV, or by 0.3 for an early metal's d and 0.7 for a metal's p."}, "notes": ["Our DFT code projects the states on free atoms' orbitals, made orthogonal by Löwdin's method, and our own script averages over energy, so counts and shares are approximate.", "A shell's centre is the mean energy of the middle 80% of its filled states, over all its element's atoms, and its marks are the means around their 10% and 90% points. Its count includes its share of the bonds, so a formally empty shell has one too.", "What a shell has below the lowest energy that is counted, as in the 2s bands of N, O and F, is left out, so its count can be short.", "Energies are from the valence-band top, and states are counted down to −12 eV. A shell may have gaps between its marks, so its centre is a mean and needn't be a level. Weight in a distant band can pull a mark far out, and the centre too.", "The shares of the highest filled and the lowest empty state are means over any states that are degenerate with them. Those within 0.3 eV can differ, since a flatter band nearby can outweigh that state.", "The rest of the states lies in shells that aren't named, such as most elements' outer s, or in no orbital, as between the atoms.", "The remaining notes are on the crystal's structure and ground state.", "In a crystal of molecules, the gap in r²SCAN+rVV10 was typically 35 to 45% narrower than by G₀W₀ in our tests."], "values": {"filled_shells": {"C 2p": {"electrons_per_atom": 2.5, "centre_eV": -4.45, "lower_mark_eV": -8.7, "upper_mark_eV": -0.5}, "H 1s": {"electrons_per_atom": 0.7, "centre_eV": -4.83, "lower_mark_eV": -8.7, "upper_mark_eV": -2.1}, "O 2p": {"electrons_per_atom": 4.5, "centre_eV": -3.41, "lower_mark_eV": -8.0, "upper_mark_eV": -0.4}}, "shares_within_0.3_eV_of_the_valence_band_top_percent": {"O 2p": 48, "C 2p": 47, "H 1s": 3, "the rest": 2}, "shares_within_0.3_eV_of_the_conduction_band_bottom_percent": {"C 2p": 74, "O 2p": 21, "H 1s": 1, "the rest": 4}, "shares_of_the_highest_filled_state_percent": {"C 2p": 55, "O 2p": 40, "H 1s": 3, "the rest": 1}, "shares_of_the_lowest_empty_state_percent": {"C 2p": 76, "O 2p": 19, "H 1s": 2, "the rest": 4}}, "structure": {"cell": {"a": 5.38, "b": 7.132, "c": 12.126}, "sites": [["C", "4a", 0.0055, 0.0946, 0.0342], ["C", "4a", 0.1083, 0.0879, 0.539], ["C", "4a", 0.133, 0.8912, 0.1987], ["C", "4a", 0.142, 0.2322, 0.7059], ["C", "4a", 0.1582, 0.9796, 0.0875], ["H", "4a", 0.0355, 0.3071, 0.2921], ["H", "4a", 0.0476, 0.1408, 0.9512], ["H", "4a", 0.1646, 0.6426, 0.4279], ["H", "4a", 0.1383, 0.9897, 0.2678], ["O", "4a", 0.0032, 0.7109, 0.8866], ["O", "4a", 0.0086, 0.0542, 0.4526], ["O", "4a", 0.0783, 0.3377, 0.7777]], "relaxed_in": "r²SCAN+rVV10", "starting_structure": "a measured one from the Crystallography Open Database"}, "ground_state": {"method": "r²SCAN+rVV10", "program": "our DFT code", "energy_above_hull_meV_per_atom": 247, "magnetic_order": "none"}, "notes_on_the_results": {"notes": ["The remaining notes are on the crystal's structure and ground state.", "Its volume ends 5% smaller than in the measured structure from which it began. The calculation leaves out thermal and zero-point expansion."]}, "run_times": {"this_property": ["Our DFT code, r²SCAN+rVV10 single point with density of states (48 atoms, 60 k-points, 440-point k-mesh for the density of states): 52 s on 16 vCPUs (AMD EPYC)."]}}